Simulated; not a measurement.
{"formula": "La3RhSn3Ge2", "space_group": "P-62m", "property": "relaxed structure and formation energy", "method": {"name": "r²SCAN", "program": "dft", "known_error": "On alloys and other crystals with few anions or none in our tests, it missed measured formation enthalpies by 0.05 eV per atom and volumes by 1.5% on average. Its competing phases and elements may have used any of our builds. Put on one zero, their energies agreed within 0.13 meV per atom in nine of ten, but about one magnetic run in fifty ended in another state."}, "notes": ["A learned potential took the relaxation's first steps, and DFT finished it. No distortion of lower symmetry was looked for, except any that an order of spins or orbitals brings, so the crystal may be unstable against one.", "The values with spin–orbit coupling rest on a further run, with no atom moved. All the others leave it out.", "The hull is built from a list of measured and predicted phases of these elements, in the same method. Most of those were relaxed by a learned potential and then loosely by DFT, which in a few left the potential's cell as it was.", "In our tests the cohesive energies of 22 transition metals missed by 0.4 eV per atom on average, and a compound carries its elements' errors in proportion.", "The states at the Fermi level are averaged over about 0.1 eV.", "The formation energy is relative to double hcp La, fcc Rh, grey Sn and diamond Ge.", "Our list of phases has no other structure of this formula, so none was compared.", "r²SCAN puts grey tin, the reference for Sn, about 0.1 eV per atom too far below white tin, the metal (against the real difference in Mehl et al., arXiv:2010.07168). So a metal's formation energy can be about 0.1 eV too high for each Sn atom, as our fit to measured intermetallics also finds, with a wide scatter. That changes its energy above the hull only where elemental Sn is a competing phase."], "values": {"formation_energy_eV_per_atom": -0.802, "energy_above_hull_meV_per_atom": 77, "cohesive_energy_eV_per_atom": 4.67, "band_gap_eV": 0.0, "states_at_fermi_level_per_eV_per_atom": 0.74, "unenhanced_sommerfeld_coefficient_mJ_per_K2_per_mol_of_atoms": 1.74, "density_g_per_cm3": 7.49, "volume_Å3_per_atom": 25.17, "magnetic_order": "none", "formation_energy_with_spin_orbit_eV_per_atom": -0.803, "band_gap_with_spin_orbit_eV": 0.0, "states_at_fermi_level_with_spin_orbit_per_eV_per_atom": 0.73, "dimensions_of_bonding": 3, "is_polar": false, "nearest_neighbours_Å": {"Rh–Sn": 2.85, "Sn–Ge": 3.02, "La–Rh": 3.11}, "neighbours": {"La": "1 Rh at 3.11 Å, 4 Ge at 3.22 Å and 6 Sn (4 at 3.49 and 2 at 3.55 Å)", "Rh": "6 Sn at 2.85 Å and 3 La at 3.11 Å", "Sn": "2 Rh at 2.85 Å, 2 Ge at 3.02 Å, 2 Sn at 3.12 Å and 6 La (4 at 3.49 and 2 at 3.55 Å)", "Ge": "3 Sn at 3.02 Å and 6 La at 3.22 Å"}, "lowest_mixture_of_other_formulas": [{"formula": "La2Sn3", "space_group": "P-1", "share_of_atoms": 0.556, "formation_energy_eV_per_atom": -0.837, "structure_is_from": "the Materials Project"}, {"formula": "LaRhGe2", "space_group": "Cmcm", "share_of_atoms": 0.444, "formation_energy_eV_per_atom": -0.931, "structure_is_from": "the Materials Project"}], "energy_above_that_mixture_meV_per_atom": 77}, "structure": {"cell": {"a": 7.695, "c": 4.416}, "sites": [["La", "3f", 0.4037, 0, 0], ["Rh", "1a", 0, 0, 0], ["Sn", "3g", 0.7656, 0, 0.5], ["Ge", "2d", "1/3", "2/3", 0.5]], "relaxed_in": "r²SCAN", "before_relaxation": {"source": "a calculated one from the Alexandria database", "space_group": "P-62m", "cell": {"a": 7.698, "c": 4.427}, "sites": [["La", "3f", 0.4038, 0, 0], ["Rh", "1a", 0, 0, 0], ["Sn", "3g", 0.7627, 0, 0.5], ["Ge", "2d", "1/3", "2/3", 0.5]]}}, "notes_on_the_results": {"notes": ["No lower state came from starting with parallel or opposed spins."]}, "run_times": {"relaxation_and_ground_state": ["The learned potential PET-MAD, first guess at the structure, which DFT may not use (9 atoms): 16 s on 4 vCPUs (AMD EPYC).", "r²SCAN single point, 9 runs: from 11 s (9 atoms, 200 k-points, light settings) to 30 s (18 atoms, 100 k-points, spin-polarised, light settings) on 4 vCPUs (AMD EPYC), summing to 3.0 min.", "r²SCAN single point, 2 runs (18 atoms, spin-polarised, light settings): 24 s (180 k-points) and 26 s (144 k-points) on 16 vCPUs (AMD EPYC).", "r²SCAN relaxation (9 atoms, 225 k-points, 5 steps): 25 s on 4 vCPUs (AMD EPYC).", "r²SCAN single point with band energies (9 atoms, 225 k-points, bands at 116 k-points): 14 s on 16 vCPUs (AMD EPYC).", "r²SCAN single point with density of states (9 atoms, 112 k-points, 896-point k-mesh for the density of states): 28 s on 4 vCPUs (AMD EPYC).", "r²SCAN+SOC single point with density of states (9 atoms, 112 k-points, 896-point k-mesh for the density of states): 31 s on 16 vCPUs (AMD EPYC).", "Together these used 42 vCPU-minutes."]}}